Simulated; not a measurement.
{"formula": "LaH2", "space_group": "Fm-3m", "property": "relaxed structure and ground state", "method": {"name": "PBE+D3", "program": "dft", "in_general": "The crystal is relaxed with density functional theory in a plane-wave PAW code, using PBE+D3, with spin. That is PBE, a GGA functional, with the D3(BJ) correction for dispersion forces. DFT starts from a learned potential's guess (PET-MAD or PET-OMat) where that lies near the starting structure, and from the starting structure too where the guess goes far. A few collinear magnetic orders are tried wherever a moment survives, and the relaxation keeps the starting symmetry unless such an order lowers it. All this is at 0 K, for perfectly ordered crystals, without zero-point energy, spin–orbit coupling or a Hubbard U."}, "structure": {"cell": {"a": 5.601}, "sites": [["La", "4a", 0, 0, 0], ["H", "8c", 0.25, 0.25, 0.25]], "relaxed_in": "PBE+D3", "starting_structure": "a measured one from the Crystallography Open Database", "before_relaxation": {"space_group": "Fm-3m", "cell": {"a": 5.658}, "sites": [["La", "4a", 0, 0, 0], ["H", "8c", 0.25, 0.25, 0.25]]}}, "values": {"volume_Å3_per_atom": 14.64, "density_g_per_cm3": 5.33, "formation_energy_eV_per_atom": -0.668, "band_gap_eV": 0.0, "magnetic_order": "none"}, "measured": ["Measured at an unlisted temperature: a = 5.658 Å (Zeitschrift für Physikalische Chemie (Frankfurt Am Main) 114, 45, 1979; COD 1538926). The relaxed volume is 3.0% smaller."], "notes_on_the_results": {"notes": ["Relaxed LaH₂: space group Fm-3m, 3 atoms in the primitive cell, 14.64 Å³ per atom, 5.33 g/cm³", "Neighbours: La has 8 H at 2.43 Å and 12 La at 3.96 Å [LaH₈ cube]. H has 4 La at 2.43 Å.", "Formation energy: −0.668 eV per atom, from double hcp La (space group P6_3/mmc) and H₂ molecules.", "Magnetism: no moments. No lower state came from starting with parallel spins.", "Band gap (PBE+D3): none, so it is a metal. The density of states at the Fermi level, averaged over about 0.1 eV, is 0.32 per eV per atom."]}, "run_times": {"this_calculation": ["PBE+D3 single point, 4 runs (3 atoms): from 3 s (9×9×9 k-mesh, light settings) to 4 s (9×9×9 k-mesh, spin-polarised, light settings) on 4 vCPUs, summing to 15 s.", "PBE+D3 relaxation, 2 runs (3 atoms): 5 s (9×9×9 k-mesh, 4 steps) and 8 s (17×17×17 k-mesh, 5 steps) on 4 vCPUs.", "PBE+D3 single point with band energies (3 atoms, 1,024 k-points, bands at 177 k-points): 5 s on 4 vCPUs (Intel Xeon).", "s-dftd3, D3 dispersion energies at several volumes (3 atoms): 1 s on 4 vCPUs (AMD EPYC).", "Together these used 2.3 vCPU-minutes."]}}